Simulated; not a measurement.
{"formula": "Si", "space_group": "Fd-3m", "property": "the gap and the moments in a hybrid functional", "method": {"name": "a hybrid functional, starting from the crystal as relaxed in r²SCAN", "program": "dft", "settings": {"hybrid": "PBE0"}, "run_in": "PBE0", "as_run": ["The DFT code calculated the crystal as relaxed in r²SCAN, with no atom moved, in PBE0, which has 25% exact exchange at every range, with the rest of exchange and correlation from PBE."], "in_general": "Bands and any moments are made self-consistent in the hybrid from the ground state's magnetic order, with atoms held and without spin–orbit coupling. The less a crystal screens, the more exact exchange it needs. In our tests against 125 nonmagnetic solids' measured gaps, HSE06 was mostly nearer where PBE0 gave under 5 eV, which averaged 0.5 too wide. PBE0 was nearer above. Beyond 6.5 eV both fell short. The DFT code gives the levels and the moments, and our own scripts find the band edges among them."}, "notes": ["The DFT code calculated the crystal as relaxed in r²SCAN, with no atom moved, in PBE0, which has 25% exact exchange at every range, with the rest of exchange and correlation from PBE."], "structure": {"origin_choice": 2, "cell": {"a": 5.444}, "sites": [["Si", "8a", 0.125, 0.125, 0.125]], "relaxed_in": "r²SCAN", "starting_structure": "a measured one from the Crystallography Open Database"}, "values": {"band_gap_by_PBE0_in_eV": 1.79}, "notes_on_the_results": {"notes": ["Band gap (PBE0): 1.79 eV, indirect, from Γ to a point near k = (0.86, 0, 0). The least direct gap is 3.96 eV, at Γ. r²SCAN's own gap is 0.77 eV, and its least direct gap is 2.74 eV. Here k is in the reciprocal axes of the conventional cell."]}, "run_times": {"this_calculation": ["PBE0 single point (2 atoms, 7×7×7 k-mesh): 2 s on 16 vCPUs (Intel Xeon).", "PBE0 single point with band energies (2 atoms, 7×7×7 k-mesh, bands at 3 k-points): 9 s on 16 vCPUs (AMD EPYC).", "Together these used 2.9 vCPU-minutes."]}}